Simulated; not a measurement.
{"formula": "CrC", "space_group": "P-6m2", "property": "Bader charges", "method": {"name": "r²SCAN, with Bader's analysis of the density", "program": "our DFT code", "known_error": "In our tests on over 100 crystals, our DFT code's and VASP's mean charges of an element differed by 0.01 e in the median, and by about 0.3 e at most, in perchlorates, where our DFT code's match a calculation with all the electrons."}, "notes": ["A Bader charge is not an oxidation state: in a salt it's usually smaller, and in an alloy it also counts how the atoms share the space.", "Our own script averages the atoms' charges, and gives any maximum of the density on a bond between two like atoms of a non-metal or metalloid to those atoms.", "Electrons between the atoms, as in an electride, count as an atom's unless the density has a maximum there.", "The remaining notes are on the crystal's structure and ground state.", "r²SCAN puts the magnetic metals Cr, Fe and Co too low in energy beside many of their compounds, so one that has been made can seem unstable, most of all where that element is among its competing phases."], "values": {"mean_charges_e": {"Cr": 1.21, "C": -1.21}, "mean_basin_volumes_Å3": {"Cr": 7.7, "C": 8.7}}, "structure": {"cell": {"a": 2.694, "c": 2.604}, "sites": [["Cr", "1a", 0, 0, 0], ["C", "1d", "1/3", "2/3", 0.5]], "relaxed_in": "r²SCAN", "starting_structure": "a calculated one from the Alexandria database"}, "ground_state": {"method": "r²SCAN", "program": "our DFT code", "energy_above_hull_meV_per_atom": 89, "magnetic_order": "none"}, "run_times": {"this_property": ["Our DFT code, r²SCAN single point with Bader charges (2 atoms, 25×25×25 k-mesh): 9 s on 4 vCPUs (AMD EPYC)."]}}